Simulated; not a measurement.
{"formula": "Mg4CdS5", "space_group": "I-4m2", "property": "surface energy and band edges", "of": {"face": "(1 0 1)", "terminations": ["Cd, with S at 0.22 Å beneath it as cut", "S, with Mg at 0.20 Å, S at 0.79 Å, Mg at 0.98 Å, S at 1.61 Å, Mg at 1.80 Å, S at 2.39 Å and Mg at 2.59 Å beneath it as cut"]}, "method": {"name": "r²SCAN on a slab", "program": "dft"}, "notes": ["The cut breaks 6.9 Mg–S (2.45 to 2.46 Å) and 1.7 Cd–S (2.54 Å) bonds per nm², for the two new faces together.", "The slab's two sides differ, so its energy and stress are their means, and any pair of numbers is in the order of the terminations.", "The slab is bare and stoichiometric. A learned potential (PET-OMat) chose its cut.", "The remaining notes are on the crystal's structure and ground state.", "The gap in r²SCAN is typically 20 to 30% too narrow, by our tests."], "caution": "Some of these results are doubtful; see the notes after them.", "values": {"mean_surface_energy_J_per_m2": null, "ionisation_energy_eV": null, "electron_affinity_eV": null}, "structure": {"cell": {"a": 4.037, "c": 28.479}, "sites": [["Mg", "4e", 0, 0, 0.2009], ["Mg", "4e", 0, 0, 0.3974], ["Cd", "2a", 0, 0, 0], ["S", "2c", 0, 0.5, 0.25], ["S", "4f", 0, 0.5, 0.054], ["S", "4f", 0, 0.5, 0.6518]], "relaxed_in": "r²SCAN", "starting_structure": "a calculated one, made by putting other elements into a structure from the Materials Project or the Crystallography Open Database and relaxing it with the learned potential PET-OMat", "slab": {"atoms": 50, "thickness_A": 20.0, "surface_cell": {"a": 4.04, "b": 14.52, "gamma": 98.0}}}, "ground_state": {"method": "r²SCAN", "program": "dft", "energy_above_hull_meV_per_atom": 27, "magnetic_order": "none"}, "notes_on_the_results": {"notes": ["As cut, the slab has an electric field inside, from a polar cut or from charge that passes between its sides, and it wasn't relaxed. Another termination of this face needn't have one. Such a field tilts a slab's levels, and makes its energy depend on its thickness. So its figures are unreliable, and none is given as a value.", "The remaining notes are on the crystal's structure and ground state.", "Another structure of this formula, one from Alexandria in space group P3m1, lies 6 meV per atom below the crystal."], "on_the_method": {"known_error": "None applies, since it gives no value."}}, "run_times": {"this_property": ["The learned potential PET-OMat, first guess at the structure, which DFT may not use (10 atoms): 15 s on 4 vCPUs (Intel Xeon).", "The learned potential PET-OMat, screening and relaxations of candidate slabs, 4 runs (at most 128 atoms): from 41 s (1 face) to 11 min (14 faces) on 16 vCPUs, summing to 14 min.", "r²SCAN relaxation in a fixed cell, 6 runs (cell with vacuum): from 9 s (20 atoms, 9 k-points, 3 steps) to 78 s (90 atoms, 4 k-points, 5 steps) on 16 vCPUs (AMD EPYC), summing to 3.9 min.", "r²SCAN single point, 11 runs: from 19 s (60 atoms, 3 k-points, cell with vacuum) to 2.6 min (50 atoms, 56 k-points, cell with vacuum) on 16 vCPUs (AMD EPYC), summing to 10 min.", "r²SCAN single point, 7 runs: from 10 s (10 atoms, 48 k-points) to 58 s (60 atoms, 3 k-points, cell with vacuum) on 4 vCPUs (AMD EPYC), summing to 2.5 min.", "r²SCAN single point with band energies, 3 runs (cell with vacuum): from 46 s (40 atoms, 16 k-points, bands at 28 k-points) to 3.0 min (90 atoms, 5 k-points, bands at 15 k-points) on 16 vCPUs (AMD EPYC), summing to 6.7 min.", "r²SCAN single point with band energies (10 atoms, 25 k-points, bands at 1 k-point): 7 s on 4 vCPUs (AMD EPYC).", "HSE06 single point (10 atoms, 25 k-points): 11 s on 16 vCPUs (AMD EPYC).", "HSE06 single point (60 atoms, 3 k-points, cell with vacuum): 14 min on 32 vCPUs (AMD EPYC).", "HSE06 single point, 2 runs (cell with vacuum): 2.8 min (20 atoms, 9 k-points) and 18 min (60 atoms, 3 k-points) on 16 vCPUs (AMD EPYC).", "Together these used 22 vCPU-hours.", "These runs were for 5 cuts of its faces together."]}}